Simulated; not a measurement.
{"formula": "C5H8N2O4S", "space_group": "P2_1/c", "property": "effective masses", "method": {"name": "r²SCAN+rVV10 without spin–orbit coupling or phonons, as the bare bands' conductivity masses, averaged over each edge's carriers at 300 K", "program": "The DFT code and BoltzTraP2 26.3.1"}, "notes": ["A carrier's mass is the harmonic mean over directions.", "The distance to the next band is the least at one k-point, among the states within 0.1 eV of the edge.", "A density-of-states mass gives the effective density of states at 300 K, and can lie under the conductivity mass where a band isn't parabolic.", "Coordinates of k are in the reciprocal axes of the conventional cell.", "The remaining notes are on the crystal's structure and ground state.", "In a crystal of molecules, the gap in r²SCAN+rVV10 was typically 35 to 45% narrower than by G₀W₀ in our tests."], "values": {"electron_mass_mₑ": 16, "electron_masses_by_direction_mₑ": {"at 4° from c": 9.8, "along b": 20, "at 4° from the normal to the bc plane": 29}, "electron_density_of_states_mass_mₑ": 12, "effective_density_of_conduction_states_at_300_K_per_cm3": 1.1e+21, "conduction_bottom_at": "near k = (0.5, 0.22, 0)", "distance_to_the_next_conduction_band_eV": 0.0, "hole_mass_mₑ": 8.6, "hole_masses_by_direction_mₑ": {"along b": 3.9, "at 15° from a": 18, "at 15° from the normal to the ab plane": 28}, "hole_density_of_states_mass_mₑ": 6.3, "effective_density_of_valence_states_at_300_K_per_cm3": 3.9e+20, "valence_top_at": "zone-boundary point k = (0.5, 0, 0)", "distance_to_the_next_valence_band_eV": 0.0}, "structure": {"cell": {"a": 10.932, "b": 6.19, "c": 13.714, "beta": 127.42}, "sites": [["C", "4e", 0.0227, 0.24, 0.2683], ["C", "4e", 0.0415, 0.7454, 0.1675], ["C", "4e", 0.0624, 0.25, 0.4625], ["C", "4e", 0.1787, 0.2397, 0.3325], ["C", "4e", 0.2171, 0.2505, 0.5207], ["H", "4e", 0.0183, 0.2459, 0.015], ["H", "4e", 0.0526, 0.7363, 0.3312], ["H", "4e", 0.2351, 0.2346, 0.2895], ["H", "4e", 0.2349, 0.748, 0.6778], ["H", "4e", 0.2688, 0.7463, 0.3197], ["H", "4e", 0.3009, 0.244, 0.1195], ["H", "4e", 0.3899, 0.2454, 0.5002], ["H", "4e", 0.4941, 0.0084, 0.7711], ["O", "4e", 0.2769, 0.7441, 0.5624], ["O", "4e", 0.4304, 0.7396, 0.988], ["O", "4e", 0.4795, 0.0603, 0.3221], ["O", "4e", 0.4792, 0.047, 0.8354], ["N", "4e", 0.1927, 0.7469, 0.2265], ["N", "4e", 0.2736, 0.2454, 0.4565], ["S", "4e", 0.4298, 0.7411, 0.0935]], "relaxed_in": "r²SCAN+rVV10", "starting_structure": "a measured one from the Crystallography Open Database"}, "ground_state": {"method": "r²SCAN+rVV10", "program": "dft", "energy_above_hull_meV_per_atom": 152, "magnetic_order": "none"}, "notes_on_the_results": {"notes": ["The conduction band comes within 0.02 eV of its bottom at the zone-boundary point k = (0.5, 0, 0) too.", "The remaining notes are on the crystal's structure and ground state.", "Its volume ends 5% smaller than in the measured structure from which it began. The calculation leaves out thermal and zero-point expansion."], "on_the_method": {"known_error": "We have no test on crystals of molecules or on bands as narrow as its electrons' and holes', whose masses depend strongly on the functional, and whose real carriers often hop as small polarons."}}, "run_times": {"this_property": ["r²SCAN+rVV10 single point with band energies, 6 runs (80 atoms, 16 k-points): from 8 s (bands at 1 k-point) to 1.9 min (bands at 320 k-points) on 16 vCPUs, summing to 5.5 min.", "BoltzTraP2, band interpolation and Boltzmann transport (80 atoms, 12 bands, 280 irreducible k-points): 3 s on 4 vCPUs (AMD EPYC).", "Together these used 89 vCPU-minutes."]}}